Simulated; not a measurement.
{"formula": "Sr4CrRuO8", "space_group": "Cmmm", "property": "effective masses", "method": {"name": "r²SCAN+U without spin–orbit coupling or phonons, as the bare bands' conductivity masses, averaged over each edge's carriers at 300 K", "program": "The DFT code and BoltzTraP2 26.3.1", "known_error": "We have no test on magnets, whose masses depend strongly on the functional and the U."}, "notes": ["A carrier's mass is the harmonic mean over directions.", "The distance to the next band is the least at one k-point, among the states within 0.1 eV of the edge.", "A density-of-states mass is that of one band with both spins which would hold as many carriers.", "The moments are held in their order, which a real crystal may have lost at 300 K. Another order, even of nearly the same energy, can halve or double a heavy mass.", "These masses can depend strongly on the U, and with the same U two codes differed by a quarter in one of our tests. Real carriers in such a crystal may hop as small polarons, which are left out.", "Coordinates of k are in the reciprocal axes of the conventional cell.", "The remaining notes are on the crystal's structure and ground state.", "r²SCAN+U can choose the wrong magnetic order, or give one to a crystal that really has none."], "caution": "Some of these results are doubtful; see the notes after them.", "values": {"electron_mass_mₑ": 2.5, "electron_masses_by_direction_mₑ": {"along c": 1.8, "along a": 1.9, "along b": 10}, "electron_density_of_states_mass_mₑ": 3.0, "effective_density_of_conduction_states_at_300_K_per_cm3": 1.3e+20, "conduction_bottom_at": "zone-boundary point k = (0, 0, 0.5)", "distance_to_the_next_conduction_band_of_its_spin_eV": 0.01, "distance_to_the_conduction_bottom_of_the_other_spin_eV": 1.26, "hole_mass_mₑ": 2.5, "hole_masses_by_direction_mₑ": {"along a": 1.7, "along c": 2.3, "along b": 5.6}, "hole_density_of_states_mass_mₑ": 4.0, "effective_density_of_valence_states_at_300_K_per_cm3": 2e+20, "valence_top_at": "zone-boundary point k = (0.5, 0.5, 0.5)", "distance_to_the_next_valence_band_of_its_spin_eV": 0.0, "distance_to_the_valence_top_of_the_other_spin_eV": 0.22}, "structure": {"cell": {"a": 5.452, "b": 12.643, "c": 5.449}, "sites": [["Sr", "4i", 0, 0.3531, 0], ["Sr", "4j", 0, 0.1448, 0.5], ["Cr", "2a", 0, 0, 0], ["Ru", "2c", 0.5, 0, 0.5], ["O", "4i", 0, 0.1599, 0], ["O", "4j", 0, 0.3409, 0.5], ["O", "8o", 0.2504, 0, 0.2515]], "relaxed_in": "r²SCAN+U (U = 1 eV on Cr)", "starting_structure": "a guess, made by putting other elements into another crystal's structure, and relaxing or resizing it with learned potentials"}, "ground_state": {"method": "r²SCAN+U", "program": "dft", "energy_above_hull_meV_per_atom": 0, "magnetic_order": "ferrimagnetic"}, "notes_on_the_results": {"notes": ["The gap of these bands, 0.87 eV, is well under HSE06's, 1.89, but HSE06 can overstate the gaps of such compounds, so either may be the nearer.", "The remaining notes are on the crystal's structure and ground state.", "The crystal has moments on Ru, which has no U, and in our tests on such compounds the gap in r²SCAN+U was typically a third of HSE06's.", "The ground state leaves out spin–orbit coupling, which is strong on Ru, and can change or remove the moments, and with them the order and any gap."]}, "run_times": {"this_property": ["r²SCAN+U single point with band energies, 6 runs (14 atoms, 200 k-points, spin-polarised): from 9 s (bands at 62 k-points) to 1.9 min (bands at 320 k-points) on 16 vCPUs, summing to 5.2 min.", "BoltzTraP2, band interpolation and Boltzmann transport (14 atoms, 8 bands, 566 irreducible k-points): 6 s on 4 vCPUs (AMD EPYC).", "Together these used 84 vCPU-minutes."]}}